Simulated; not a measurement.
{"material": "amorphous SiO₂/largely crystalline HfO₂ with an oxide layer of Gd, at 10.9×10¹⁴ cations/cm²", "family": "thinner and thicker dipole layers between amorphous silica and largely crystalline hafnia", "design": {"dopant": "Gd", "codopant": null, "share": 50, "cations": 12}, "added_cations_1e14_per_cm2": {"Gd": 10.88}, "method": "Learned potentials made this structure. NEP89 quenched the two films, and PET-MAD relaxed them, and then, with every mass set to 25 u, melted the middle of the stack at 5000 K, held it at 3200 K for 4.5 ps, cooled it to 1400 K in 9 ps and then to 100 K, and relaxed it. r²SCAN in VASP at 420 eV (PAW, Γ point, dipole correction) then relaxed it for up to 12 steps, towards 0.12 eV/Å. Atoms tagged 0 stayed where the potentials put them, and those tagged 2 moved as one body. A threshold shift is the vacuum step of a blank, which is the same stack with a layer of HfO₂, less this stack's. The learned potential is poor for open 4f shells, so it melted Y in place of Gd, and only the DFT relaxation tells the two apart. There Gd is trivalent, with its 4f electrons held in the core, so their levels are left out of the gap. Our DFT code has no PAW file of Eu, Gd or Yb with 4f in the core, so VASP calculated these cells. The undoped ones are our DFT code's. The blank's layer has as many cations as this one. What HSE06 adds to the blank is taken from a blank with eight. No cell was tested for whether bonds still join the silica to the hafnia.", "check_against_measurements": "At this dose the method failed its check. With La, Al and Y, mean shifts from the blank were 0.37 V off, where predicting no shift gives 0.29, though the three came out in the measured order. From the stack with no layer, which wasn't the check's zero, they were 0.20 V off. The measured values were interpolated or scaled from other doses, and the other elements and quantities are unchecked at this one. Measured with Gd alone, in other stacks: about −0.35 V from a cap of unknown dose, though +0.11 V without the gate's silicon overlayer (Caraveo-Frescas et al., Applied Physics Letters, 2012).", "limits": "There is no silicon channel, gate metal or fixed charge, and the layer was put at the interface by hand. The potentials have no explicit long-range electrostatics. PET-MAD's energies favour large dipoles more than r²SCAN's do, so it probably exaggerates differences between layers. The slab's free faces can set its gap. The melt's height is fixed by an assumed volume for each oxide, which the added thickness mostly repeats.", "note": "This is one small glass. Its step scatters from glass to glass by 0.6 to 1.2 V, depending on the layer, so only the mean of many is a prediction. A state's shares are of its weight inside VASP's PAW spheres, and another division would give other shares.", "zero_of_the_shifts": "The blank only adds HfO₂ to HfO₂, which should shift nothing, yet its vacuum step lies 0.41 ± 0.05 V from that of the stack with no layer, for an unknown cause. So the zero of these shifts is unsure by about that much, and those from the blank were mostly more negative than the measured ones.", "threshold_shift_of_all_cells_V": {"mean": -0.701, "standard_error": 0.078, "cells": 128, "mean_from_the_stack_with_no_layer": -0.291}, "r2SCAN": {"vacuum_step_hafnia_less_silica_eV": -0.831, "slab_gap_eV": 3.761, "highest_filled_state_shares": {"Si": 0.0, "O": 0.93, "Hf": 0.07, "Gd": 0.0}, "lowest_empty_state_shares": {"Si": 0.0, "O": 0.24, "Hf": 0.29, "Gd": 0.47}, "threshold_shift_V": -0.892, "largest_force_left_eV_per_angstrom": 0.185, "dopants": {"Gd": {"effective_coordination_number": 5.26, "oxygen_bond_angstrom": 2.285, "share_of_its_oxygens_on_Si": 0.38, "share_of_its_oxygens_on_Hf": 0.57}}, "Si_O_Si_bridges": 42, "oxygens_on_one_Si": 12, "O_O_bonds": 0}, "structure_from_the_learned_potentials": {"cell_angstrom": [10.5, 10.5, 31.0], "elements": "Si Si O O Si O O Si O Si Si Si O O O O Si Si O O O O Si O O O O O Si O Si O O O O O Si O Si O Si O O O O O O O O O Si O Si Si Si Si O Si O O O O O Si Si O O O O O O Si O O O O O O Hf O O O O O Hf O O Hf O Hf O O Hf O O O Hf Hf O Hf Hf O O Hf O O O O Hf Hf O Hf Hf Hf O O O O Hf O O O O O O O Hf O Hf Hf O O Hf O O O O Hf Hf Hf O Hf O O Gd Gd O O Gd O O O O O Gd O Gd Gd O Gd O Gd O O Gd Gd O O O O O Gd Gd O", "tags": "100111101110010111010010101001011010100111000111111010001110000100111010112212212112222221111121121222211212222121211112221111112122212121211122111111111111111111111111111111", "positions_angstrom": [[7.797, 2.606, 11.599], [10.06, 7.42, 6.487], [2.42, 7.739, 7.626], [3.464, 8.043, 9.966], [3.646, 5.571, 18.351], [0.755, 3.355, 9.741], [6.827, 8.156, 12.089], [6.4, 3.985, 7.034], [5.63, 10.149, 10.885], [2.543, 1.76, 12.141], [0.184, 0.556, 13.633], [7.18, 6.887, 6.181], [9.618, 8.591, 7.539], [2.708, 6.453, 17.381], [2.889, 2.609, 8.55], [0.596, 9.526, 9.994], [10.327, 4.116, 10.812], [7.732, 4.888, 9.712], [6.654, 5.325, 6.091], [1.55, 8.124, 11.938], [2.307, 5.9, 5.83], [6.117, 7.909, 5.45], [3.897, 4.586, 11.655], [0.992, 3.598, 7.024], [4.324, 4.368, 10.097], [8.722, 7.001, 5.621], [9.385, 7.88, 11.248], [6.251, 1.048, 8.598], [8.091, 9.01, 7.904], [3.572, 1.078, 13.186], [3.432, 8.661, 8.476], [2.257, 0.898, 10.784], [1.342, 4.306, 15.379], [0.709, 1.144, 8.471], [9.394, 2.99, 11.671], [4.889, 4.062, 7.603], [7.964, 7.089, 11.559], [2.571, 5.163, 8.304], [4.986, 8.916, 6.075], [10.24, 10.048, 12.445], [1.598, 0.181, 9.457], [7.684, 1.198, 10.838], [0.806, 8.001, 5.583], [0.138, 6.085, 7.248], [6.625, 2.439, 6.453], [5.693, 10.062, 13.653], [7.111, 3.782, 10.734], [7.294, 6.379, 10.21], [0.528, 4.847, 12.031], [9.337, 4.959, 9.872], [3.058, 7.637, 11.48], [2.778, 10.134, 8.469], [0.157, 8.854, 11.408], [1.266, 2.675, 8.359], [3.678, 4.028, 8.67], [6.469, 0.862, 6.973], [5.061, 4.526, 12.719], [5.638, 9.237, 12.258], [7.155, 2.594, 13.082], [7.447, 4.266, 8.233], [7.717, 10.283, 6.917], [4.834, 8.659, 7.682], [3.55, 8.438, 5.389], [6.796, 0.23, 9.909], [1.484, 5.181, 7.078], [7.299, 7.582, 7.667], [2.888, 3.311, 11.917], [7.764, 9.523, 9.4], [1.015, 10.166, 14.708], [5.354, 0.035, 6.048], [4.119, 8.536, 12.385], [2.321, 7.546, 6.011], [7.138, 7.761, 17.642], [0.465, 9.662, 18.879], [3.662, 4.262, 25.56], [6.107, 7.757, 25.608], [7.827, 0.832, 21.967], [6.427, 6.005, 23.796], [7.544, 0.757, 24.076], [0.264, 5.835, 19.875], [3.706, 6.002, 23.6], [2.36, 9.466, 16.744], [2.511, 7.694, 21.843], [8.961, 9.504, 23.599], [7.544, 4.256, 24.082], [8.915, 7.757, 25.556], [3.661, 0.758, 25.551], [2.295, 7.754, 24.077], [6.102, 0.752, 25.601], [3.996, 6.102, 21.588], [8.928, 10.333, 16.478], [4.923, 9.312, 16.294], [6.592, 0.904, 20.195], [10.374, 4.294, 21.875], [8.908, 0.759, 25.552], [0.618, 2.559, 20.079], [8.939, 9.469, 21.493], [10.209, 6.005, 25.185], [10.381, 7.656, 16.527], [2.296, 4.256, 24.082], [4.96, 9.503, 25.179], [6.426, 2.507, 23.793], [1.181, 9.506, 23.798], [6.994, 4.141, 19.938], [3.713, 4.034, 17.831], [6.106, 4.252, 25.611], [2.651, 1.438, 18.61], [8.954, 2.51, 23.599], [4.958, 6.003, 25.187], [2.292, 0.757, 24.08], [3.705, 2.513, 23.601], [9.25, 6.07, 21.424], [7.547, 7.754, 24.081], [1.344, 4.324, 20.566], [1.176, 6.004, 23.79], [2.355, 0.478, 21.79], [5.205, 0.404, 21.417], [7.806, 7.653, 21.891], [9.371, 2.416, 21.531], [8.913, 4.262, 25.557], [3.708, 9.502, 23.595], [1.175, 2.505, 23.79], [2.98, 9.503, 19.626], [5.558, 5.247, 20.772], [2.683, 4.457, 21.975], [10.237, 7.948, 21.206], [5.615, 3.023, 17.222], [7.712, 9.628, 19.897], [10.208, 9.504, 25.186], [3.744, 10.427, 17.813], [0.857, 7.753, 25.607], [0.851, 0.757, 25.609], [4.957, 2.505, 25.186], [8.202, 2.392, 19.918], [0.856, 4.253, 25.608], [7.893, 4.201, 21.822], [3.664, 7.756, 25.55], [3.836, 9.546, 21.523], [10.206, 2.506, 25.184], [1.412, 0.643, 20.027], [7.178, 4.205, 17.778], [0.297, 9.734, 16.81], [6.431, 9.504, 23.788], [8.954, 6.007, 23.599], [3.349, 9.581, 14.592], [10.398, 3.74, 13.763], [1.128, 1.777, 12.997], [3.179, 6.062, 11.731], [2.194, 2.67, 16.706], [2.897, 5.74, 19.803], [5.6, 10.461, 18.64], [3.281, 7.444, 14.822], [8.833, 4.25, 15.305], [5.729, 2.613, 19.341], [5.444, 1.768, 14.23], [8.219, 5.958, 12.658], [6.962, 9.809, 17.046], [1.379, 7.753, 19.791], [5.437, 3.701, 15.386], [8.281, 6.062, 16.837], [6.765, 6.378, 15.393], [8.93, 2.093, 16.276], [8.118, 5.898, 19.714], [3.986, 1.443, 16.289], [6.848, 4.832, 13.887], [1.539, 6.513, 15.611], [4.956, 7.874, 21.14], [0.432, 1.476, 16.919], [6.746, 1.556, 16.384], [10.23, 0.527, 21.273], [5.067, 6.311, 18.343], [6.611, 7.52, 19.792], [4.988, 7.149, 16.248], [9.587, 1.557, 14.274]]}, "structure_after_r2SCAN": {"cell_angstrom": [10.5, 10.5, 31.0], "elements": "Si Si O O Si O O Si O Si Si Si O O O O Si Si O O O O Si O O O O O Si O Si O O O O O Si O Si O Si O O O O O O O O O Si O Si Si Si Si O Si O O O O O Si Si O O O O O O Si O O O O O O Hf O O O O O Hf O O Hf O Hf O O Hf O O O Hf Hf O Hf Hf O O Hf O O O O Hf Hf O Hf Hf Hf O O O O Hf O O O O O O O Hf O Hf Hf O O Hf O O O O Hf Hf Hf O Hf O O Gd Gd O O Gd O O O O O Gd O Gd Gd O Gd O Gd O O Gd Gd O O O O O Gd Gd O", "tags": "100111101110010111010010101001011010100111000111111010001110000100111010112212212112222221111121121222211212222121211112221111112122212121211122111111111111111111111111111111", "positions_angstrom": [[7.875, 2.568, 11.52], [10.06, 7.42, 6.487], [2.42, 7.739, 7.626], [3.508, 8.016, 9.952], [3.678, 5.234, 18.143], [0.786, 3.396, 9.718], [6.947, 8.157, 12.079], [6.4, 3.985, 7.034], [5.703, 10.188, 10.959], [2.523, 1.662, 12.108], [0.13, 0.428, 13.599], [7.18, 6.887, 6.181], [9.618, 8.591, 7.539], [2.71, 6.152, 17.208], [2.889, 2.609, 8.55], [0.61, 9.462, 9.924], [10.363, 4.154, 10.787], [7.751, 4.894, 9.698], [6.654, 5.325, 6.091], [1.631, 8.127, 11.896], [2.307, 5.9, 5.83], [6.117, 7.909, 5.45], [3.882, 4.481, 11.67], [0.992, 3.598, 7.024], [4.32, 4.286, 10.113], [8.722, 7.001, 5.621], [9.462, 7.793, 11.149], [6.251, 1.048, 8.598], [8.091, 9.01, 7.904], [3.585, 0.896, 13.044], [3.432, 8.661, 8.476], [2.218, 0.869, 10.735], [1.349, 4.034, 15.361], [0.709, 1.144, 8.471], [9.461, 2.966, 11.583], [4.889, 4.062, 7.603], [8.03, 7.064, 11.501], [2.571, 5.163, 8.304], [4.986, 8.916, 6.075], [10.207, 9.967, 12.361], [1.576, 0.153, 9.424], [7.798, 1.195, 10.709], [0.806, 8.001, 5.583], [0.138, 6.085, 7.248], [6.625, 2.439, 6.453], [5.824, 9.957, 13.723], [7.157, 3.786, 10.734], [7.287, 6.383, 10.175], [0.557, 4.856, 12.024], [9.355, 4.981, 9.848], [3.134, 7.583, 11.468], [2.778, 10.134, 8.469], [0.205, 8.792, 11.343], [1.266, 2.675, 8.359], [3.678, 4.028, 8.67], [6.469, 0.862, 6.973], [5.038, 4.284, 12.739], [5.733, 9.2, 12.284], [7.242, 2.474, 12.99], [7.447, 4.266, 8.233], [7.717, 10.283, 6.917], [4.834, 8.659, 7.682], [3.55, 8.438, 5.389], [6.819, 0.223, 9.898], [1.484, 5.181, 7.078], [7.299, 7.582, 7.667], [2.829, 3.233, 11.932], [7.745, 9.486, 9.4], [0.919, 9.982, 14.644], [5.354, 0.035, 6.048], [4.242, 8.446, 12.361], [2.321, 7.546, 6.011], [7.166, 7.633, 17.414], [0.48, 9.369, 18.777], [3.758, 3.875, 25.279], [6.204, 7.369, 25.327], [7.905, 0.483, 21.683], [6.523, 5.617, 23.514], [7.64, 0.369, 23.794], [0.305, 5.431, 19.587], [3.802, 5.614, 23.318], [2.278, 9.381, 16.622], [2.585, 7.32, 21.59], [9.057, 9.117, 23.318], [7.641, 3.868, 23.8], [9.011, 7.37, 25.275], [3.757, 0.37, 25.27], [2.392, 7.366, 23.796], [6.198, 0.365, 25.319], [4.068, 5.716, 21.33], [8.906, 10.187, 16.343], [4.707, 8.845, 16.129], [6.739, 0.51, 19.841], [10.438, 3.938, 21.616], [9.005, 0.371, 25.271], [0.691, 2.193, 19.868], [9.078, 9.112, 21.24], [10.305, 5.617, 24.904], [10.332, 7.451, 16.505], [2.392, 3.868, 23.801], [5.057, 9.115, 24.898], [6.522, 2.119, 23.512], [1.277, 9.118, 23.516], [7.07, 3.79, 19.694], [3.69, 3.683, 17.692], [6.202, 3.864, 25.33], [2.79, 1.102, 18.48], [9.051, 2.122, 23.318], [5.054, 5.616, 24.906], [2.388, 0.369, 23.799], [3.802, 2.125, 23.32], [9.321, 5.71, 21.142], [7.643, 7.367, 23.8], [1.402, 3.957, 20.328], [1.273, 5.617, 23.509], [2.469, 0.091, 21.555], [5.313, -0.089, 20.963], [7.917, 7.281, 21.64], [9.442, 2.046, 21.263], [9.009, 3.875, 25.276], [3.805, 9.115, 23.314], [1.272, 2.118, 23.509], [3.095, 9.118, 19.365], [5.62, 4.869, 20.502], [2.746, 4.076, 21.719], [10.313, 7.549, 20.934], [5.611, 2.701, 17.069], [7.841, 9.269, 19.704], [10.304, 9.116, 24.905], [3.845, 10.088, 17.67], [0.954, 7.365, 25.326], [0.948, 0.369, 25.328], [5.054, 2.118, 24.905], [8.309, 2.026, 19.613], [0.952, 3.865, 25.326], [7.973, 3.828, 21.54], [3.761, 7.368, 25.268], [3.913, 9.13, 21.273], [10.303, 2.118, 24.903], [1.498, 0.312, 19.838], [7.301, 3.772, 17.556], [0.232, 9.556, 16.748], [6.528, 9.116, 23.506], [9.051, 5.619, 23.318], [3.239, 9.4, 14.51], [10.444, 3.58, 13.72], [1.144, 1.62, 13.006], [3.261, 6.004, 11.721], [2.208, 2.304, 16.582], [2.948, 5.404, 19.593], [5.834, 10.214, 18.145], [3.099, 7.206, 14.593], [8.866, 4.171, 15.184], [5.803, 2.28, 19.126], [5.399, 1.785, 14.048], [8.298, 5.916, 12.57], [6.869, 9.485, 16.242], [1.442, 7.377, 19.469], [5.417, 3.689, 15.375], [8.333, 5.902, 16.794], [6.868, 6.355, 15.179], [8.866, 1.989, 16.327], [8.166, 5.567, 19.409], [4.072, 1.158, 16.108], [6.972, 4.724, 13.787], [1.415, 6.263, 15.48], [5.01, 7.47, 20.918], [0.376, 1.228, 16.96], [6.719, 1.378, 16.011], [10.342, 0.191, 21.111], [5.116, 5.94, 18.047], [6.694, 7.275, 19.549], [4.88, 6.689, 15.921], [9.57, 1.451, 14.245]]}, "run_times": ["melt and quench of 2 cells with the learned potential PET-MAD, 64 runs (174 atoms): 2,160 to 6,438 s each on 4 vCPUs (AMD EPYC, Intel Xeon).", "r²SCAN relaxation in VASP, 128 runs (174 atoms): 1,332 to 7,507 s each on 16 vCPUs (AMD EPYC, Intel Xeon).", "HSE06 single point in VASP, 4 runs (174 atoms): 1,498 to 1,744 s each on 16 vCPUs (AMD EPYC)."]}